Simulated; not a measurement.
{"formula": "Ag3WO3F3", "space_group": "R3", "property": "infrared spectrum", "method": {"name": "r²SCAN, from the harmonic vibrations at Γ and the Born charges", "program": "dft", "known_error": "In our tests of r²SCAN on 200 measured infrared and Raman lines of 41 crystals, half of the frequencies were within 1.6% and nine in ten within 7%, soft ones worst, but no intensity was compared with a measurement."}, "notes": ["By symmetry, the optical modes are 9A + 9E, seen in both Raman and infrared spectra.", "Only a few kinds of bond are examined in naming a mode's motion, so it may also stretch others.", "The lines are at their harmonic, transverse frequencies. Stability away from Γ wasn't calculated. Intensities are areas, averaged over directions and for a mole of the formula as it's written. A relative one has the largest as 100. Brackets give the direction of the field that is absorbed. Only the main shares of the kinetic energy are given.", "The values leave out spin–orbit coupling.", "The remaining notes are on the crystal's structure and ground state.", "r²SCAN puts Cu's and Ag's filled d levels too high, so such a compound's gap is typically 0.8 to 1.5 eV too narrow, and can close."], "caution": "The crystal's structure or ground state is in some doubt; see the notes after the results.", "structure": {"cell": {"a": 5.949, "c": 13.728}, "sites": [["Ag", "3a", 0, 0, 0], ["Ag", "3a", 0, 0, 0.2253], ["Ag", "3a", 0, 0, 0.4865], ["W", "3a", 0, 0, 0.7554], ["O", "9b", 0.0261, 0.2817, 0.8123], ["F", "9b", 0.0957, 0.6925, 0.3183]], "relaxed_in": "r²SCAN", "starting_structure": "a calculated one, made by putting other elements into a structure from the Materials Project or the Crystallography Open Database and relaxing it with the learned potential PET-OMat"}, "values": {"infrared_active_lines": 18, "strongest_line_cm-1": 766, "its_intensity_km_per_mol": 2471, "total_intensity_km_per_mol": 4630, "highest_polar_longitudinal_frequency_cm-1": 894, "lines": [{"frequency_cm-1": 33, "symmetry": "A (∥ c)", "relative_intensity": 2, "raman_active": true, "kinetic_energy": "Ag 79%"}, {"frequency_cm-1": 41, "symmetry": "E (⊥ c)", "relative_intensity": 0, "raman_active": true, "kinetic_energy": "Ag 38%, O 35%, F 24%"}, {"frequency_cm-1": 57, "symmetry": "A (∥ c)", "relative_intensity": 0, "raman_active": true, "kinetic_energy": "Ag 98%"}, {"frequency_cm-1": 77, "symmetry": "A (∥ c)", "relative_intensity": 3, "raman_active": true, "kinetic_energy": "Ag 67%, W 17%"}, {"frequency_cm-1": 89, "symmetry": "E (⊥ c)", "relative_intensity": 0, "raman_active": true, "kinetic_energy": "Ag 90%"}, {"frequency_cm-1": 108, "symmetry": "E (⊥ c)", "relative_intensity": 0, "raman_active": true, "kinetic_energy": "Ag 63%, F 20%"}, {"frequency_cm-1": 130, "symmetry": "E (⊥ c)", "relative_intensity": 12, "raman_active": true, "kinetic_energy": "Ag 46%, F 30%, W 19%"}, {"frequency_cm-1": 170, "symmetry": "E (⊥ c)", "relative_intensity": 6, "raman_active": true, "kinetic_energy": "F 40%, O 35%, W 18%"}, {"frequency_cm-1": 193, "symmetry": "A (∥ c)", "relative_intensity": 0, "raman_active": true, "kinetic_energy": "F 93%"}, {"frequency_cm-1": 256, "symmetry": "A (∥ c)", "relative_intensity": 3, "raman_active": true, "kinetic_energy": "O 52%, F 30%, W 16%"}, {"frequency_cm-1": 278, "symmetry": "E (⊥ c)", "relative_intensity": 21, "raman_active": true, "kinetic_energy": "F 72%"}, {"frequency_cm-1": 300, "symmetry": "A (∥ c)", "relative_intensity": 2, "raman_active": true, "kinetic_energy": "F 57%, O 39%"}, {"frequency_cm-1": 328, "symmetry": "A (∥ c)", "relative_intensity": 4, "raman_active": true, "kinetic_energy": "O 84%", "motion": "bends WO₃ groups"}, {"frequency_cm-1": 365, "symmetry": "E (⊥ c)", "relative_intensity": 7, "raman_active": true, "kinetic_energy": "O 62%, F 35%", "motion": "bends WO₃ groups"}, {"frequency_cm-1": 402, "symmetry": "E (⊥ c)", "relative_intensity": 4, "raman_active": true, "kinetic_energy": "F 66%, O 32%", "motion": "stretches W–F"}, {"frequency_cm-1": 437, "symmetry": "A (∥ c)", "relative_intensity": 18, "raman_active": true, "kinetic_energy": "F 88%", "motion": "stretches W–F"}, {"frequency_cm-1": 766, "symmetry": "E (⊥ c)", "relative_intensity": 100, "raman_active": true, "kinetic_energy": "O 91%", "motion": "stretches W–O antisymmetrically"}, {"frequency_cm-1": 885, "symmetry": "A (∥ c)", "relative_intensity": 5, "raman_active": true, "kinetic_energy": "O 95%", "motion": "stretches W–O symmetrically"}]}, "ground_state": {"method": "r²SCAN", "program": "dft", "energy_above_hull_meV_per_atom": 0, "magnetic_order": "none"}, "notes_on_the_results": {"notes": ["The Born charges, as means over directions and each element's atoms, are 1.41 for Ag, 5.69 for W, −1.89 for O and −1.41 for F. A line's dipole needn't follow from the mean Born charges, since their principal values run from −3.63 to −0.94 for O and from −2.36 to −0.82 for F.", "The remaining notes are on the crystal's structure and ground state.", "The crystal's relaxation moved far from the starting structure."]}, "run_times": {"this_property": ["r²SCAN DFPT Γ-point phonons, permittivity and Born charges with their ground state (10 atoms, 5×5×5 k-mesh, further k-points of its own for the field's response): 25 s on 16 vCPUs (AMD EPYC)."]}}